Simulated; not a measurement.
{"formula": "SrNi3", "space_group": "Cmcm", "property": "magnetocrystalline anisotropy and orbital moments", "method": {"name": "r²SCAN with spin–orbit coupling, in the projected form, by second variation, summed by tetrahedra, without the spins' canting", "program": "dft", "known_error": "On 20 ferromagnetic metals in our tests, given their measured structures and orders, it had the measured easy direction for 16 and the anisotropy constant within a factor of two for 10, but another order can reverse its sign. r²SCAN has no unique form for spins that can tilt. On 60 random magnets with small cells, in the DFT code but with smearing, older PAW data and coarser k-meshes, the spin–orbit part in its multicollinear form, which we trust less, differed from the projected form's by a median of 21%, and had the other sign for 6."}, "notes": ["The anisotropy is for 0 K, and includes the dipolar energy. We haven't tested the orbital moments against measurements.", "The remaining notes are on the crystal's structure and ground state.", "r²SCAN can give a metal moments that are too large, or that the real one lacks, and can choose the wrong order."], "caution": "The crystal's structure or ground state is in some doubt; see the notes after the results.", "values": {"anisotropy_constant_MJ_per_m3": 0.76, "anisotropy_energy_meV_per_magnetic_atom": 0.11, "easy_axis": "c", "hard_axis": "b", "direction_is_clear_of_the_k_point_error": true, "orbital_moments_μB": {"spins along c": {"Ni1": 0.038, "Ni2": 0.045}, "spins along a": {"Ni1": 0.028, "Ni2": 0.041}}}, "structure": {"cell": {"a": 3.915, "b": 10.612, "c": 6.946}, "sites": [["Sr", "4c", 0, 0.0418, 0.25], ["Ni", "4c", 0, 0.7692, 0.25], ["Ni", "8f", 0, 0.296, 0.072]], "relaxed_in": "r²SCAN", "starting_structure": "a calculated one from the Alexandria database"}, "ground_state": {"method": "r²SCAN", "program": "dft", "energy_above_hull_meV_per_atom": 65, "magnetic_order": "antiferromagnetic", "kind_of_order_is_decided_in_this_method": false}, "notes_on_the_results": {"notes": ["In the calculated order, spins are parallel out to 4.10 Å, and opposed in all of the Ni2–Ni2 pairs at 4.44 Å and in none at 4.47 Å. An element's sites are numbered as they come in the structure. The real crystal's pattern can be another.", "Spin–orbit coupling is added to the collinear state by second variation. In r²SCAN the spin moments within atomic spheres are Ni1 ±0.56, Ni2 ±0.53 μB.", "The easiest direction is c. Spins along a cost 0.114 meV per magnetic atom more, and along b, the hardest, 0.147. The barrier between the first two is K = 0.76 MJ/m³, to within about 0.04 from the k-points and how they are summed.", "In meV per magnetic atom, the energy along a less that along c is made of +0.108 from spin–orbit coupling in second variation with smearing, +0.007 from removing the smearing and +0.000 from the dipolar fields between the atoms (without a sample's shape). Half the change in each element's spin–orbit energy is Sr +0.001, Ni +0.103. That splits what two elements cause together equally between them, and would add up to the first part if second order were exact.", "Orbital moments are means over a site's atoms, projected on orthogonalised (Löwdin) atomic orbitals, in second variation, and positive where parallel to the atom's spin.", "The dipolar part is summed over the spin density of the run without spin–orbit coupling. It leaves out each atom's field on itself, taking an atom to be all the points that lie nearest to it.", "In its projected form, r²SCAN sees the spin density only along the direction that is being tested, so a tilt of the spins away from that direction has no exchange field. Symmetry lets the spins cant when they lie along some of these directions. The projected form leaves out the energy of that canting, which can exceed the whole anisotropy, and reverse its sign.", "The finest k-mesh has 1,152 points. The directions' energies are summed on it by tetrahedra, which have no smearing but converge more slowly with the k-mesh. The density, the spin and orbital moments and the elements' shares have a Gaussian smearing of 0.1 eV. The PAW data and the cutoff, of 528 eV, are the defaults of the DFT code.", "The remaining notes are on the crystal's structure and ground state.", "Another structure of this formula, one from Alexandria in space group P6_3/mmc, lies 38 meV per atom below the crystal.", "The magnetic order is undecided, since the lowest states are too close to rank with confidence."]}, "run_times": {"this_property": ["r²SCAN single point (16 atoms, 144 k-points, spin-polarised): 24 s on 8 vCPUs (Intel Xeon).", "NumPy and SciPy, dipolar sum over the spin density: 5 s on 8 vCPUs (Intel Xeon).", "r²SCAN single point with force-theorem magnetic anisotropy, continued from the converged state (16 atoms, 144 k-points, 1,152-point k-mesh for the non-self-consistent bands, spin-polarised): 5.8 min on 8 vCPUs (Intel Xeon).", "Together these used 50 vCPU-minutes."]}}